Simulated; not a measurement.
{"formula": "ZrMnP", "space_group": "P-62m", "property": "magnetocrystalline anisotropy and orbital moments", "method": {"name": "r²SCAN with spin–orbit coupling, in the projected form, by second variation, summed by tetrahedra, without the spins' canting", "program": "dft", "known_error": "On 20 ferromagnetic metals in our tests, given their measured structures and orders, it had the measured easy direction for 16 and the anisotropy constant within a factor of two for 10, but another order can reverse its sign. r²SCAN has no unique form for spins that can tilt. On 60 random magnets with small cells, in the DFT code but with smearing, older PAW data and coarser k-meshes, the spin–orbit part in its multicollinear form, which we trust less, differed from the projected form's by a median of 21%, and had the other sign for 6."}, "notes": ["The anisotropy is for 0 K, and includes the dipolar energy. We haven't tested the orbital moments against measurements.", "An element's sites are numbered as they come in the structure.", "The remaining notes are on the crystal's structure and ground state.", "A non-collinear magnetic order, of which none was calculated, may be lower.", "r²SCAN can give a metal moments that are too large, or that the real one lacks, and can choose the wrong order.", "r²SCAN's large moments on Mn made several metals' volumes over 5% too large in our tests."], "caution": "Some of these results are doubtful; see the notes after them.", "values": {"anisotropy_constant_MJ_per_m3": 0.011, "anisotropy_energy_meV_per_magnetic_atom": 0.0031, "easy_axis": "b", "hard_axis": "[210]", "direction_is_clear_of_the_k_point_error": false, "orbital_moments_μB": {"spins along b": {"Zr": -0.002, "Mn": 0.019}, "spins along c": {"Zr": -0.005, "Mn": 0.022}}}, "structure": {"cell": {"a": 6.604, "c": 3.644}, "sites": [["Zr", "3f", 0.4075, 0, 0], ["Mn", "3g", 0.7557, 0, 0.5], ["P", "1a", 0, 0, 0], ["P", "2d", "1/3", "2/3", 0.5]], "relaxed_in": "r²SCAN", "starting_structure": "a calculated one from the Open Quantum Materials Database"}, "ground_state": {"method": "r²SCAN", "program": "dft", "energy_above_hull_meV_per_atom": 30, "magnetic_order": "antiferromagnetic"}, "notes_on_the_results": {"notes": ["In the calculated order, spins are parallel out to 3.64 Å, and opposed in 2/3 of the Mn–Mn pairs at 4.41 Å and in none at 4.59 Å. The real crystal's pattern can be another.", "Spin–orbit coupling is added to the collinear state by second variation. In r²SCAN the spin moments within atomic spheres are Zr ±0.23 and ±0.05; Mn ±3.13; P1 ±0.03 μB.", "The easiest direction comes out as b. Spins along c cost 0.0031 meV per magnetic atom more, and along [210], the hardest, 0.0126. The barrier between the first two is K = 0.0110 MJ/m³, to within about 0.0218 from the k-points and how they are summed. K is too near its error, so which direction is easier isn't settled. The order has less symmetry than the crystal, and this is for the domain whose spins are reversed by the shortest step along [110] and kept by that along b.", "In meV per magnetic atom, the energy along c less that along b is made of +0.0072 from spin–orbit coupling in second variation with smearing, −0.0045 from removing the smearing and +0.0004 from the dipolar fields between the atoms (without a sample's shape). Half the change in each element's spin–orbit energy is Zr +0.0309, Mn −0.0232, P +0.0006. That splits what two elements cause together equally between them, and would add up to the first part if second order were exact. The shares leave out what removing the smearing adds, so they are at best a rough guide to which element causes the anisotropy.", "Orbital moments are means over a site's atoms, projected on orthogonalised (Löwdin) atomic orbitals, in second variation, and positive where parallel to the atom's spin.", "The elements' parts nearly cancel, so second variation may be far off a self-consistent result.", "The dipolar part is summed over the spin density of the run without spin–orbit coupling. It leaves out each atom's field on itself, taking an atom to be all the points that lie nearest to it. With touching spheres as the atoms, it would be −0.0002 meV per magnetic atom, in place of +0.0004.", "In its projected form, r²SCAN sees the spin density only along the direction that is being tested, so a tilt of the spins away from that direction has no exchange field. Symmetry lets the spins cant when they lie along some of these directions. The projected form leaves out the energy of that canting, which can exceed the whole anisotropy, and reverse its sign.", "The finest k-mesh has 1,296 points. The directions' energies are summed on it by tetrahedra, which have no smearing but converge more slowly with the k-mesh. The density, the spin and orbital moments and the elements' shares have a Gaussian smearing of 0.1 eV. The PAW data and the cutoff, of 528 eV, are the defaults of the DFT code.", "The remaining notes are on the crystal's structure and ground state.", "The crystal lies 30 meV per atom above another structure of this formula, one from the Materials Project in space group Pnma.", "In its magnetic order, a distortion strains the crystal by up to 0.2% and shifts atoms by up to 0.01 Å, which is averaged out in the structure that is given."]}, "run_times": {"this_property": ["r²SCAN single point (18 atoms, 162 k-points, spin-polarised): 46 s on 8 vCPUs (Intel Xeon).", "NumPy and SciPy, dipolar sum over the spin density: 6 s on 8 vCPUs (Intel Xeon).", "r²SCAN single point with force-theorem magnetic anisotropy, continued from the converged state (18 atoms, 162 k-points, 1,296-point k-mesh for the non-self-consistent bands, spin-polarised): 5.6 min on 8 vCPUs (Intel Xeon).", "Together these used 52 vCPU-minutes."]}}